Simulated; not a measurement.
{"material": "amorphous As₃₀Se₄₅Te₂₅", "nominal_atomic_percent": {"As": 30.0, "Se": 45.0, "Te": 25.0}, "how_its_cells_were_made": "A learned potential (a NEP) cooled 6 melts of about 100 atoms (starting temperature 1200 K) at 0.7 K/ps, under 0.3 GPa, and another, PET-MAD, annealed them. VASP, in r²SCAN+rVV10 without spin, then relaxed each glass's atoms and volume at 0 K. The melts were cooled under a load, which was chosen to bring six trial glasses near their measured densities. So fast a quench leaves more disorder than a real glass has, and the composition may really crystallise or unmix.", "cell": "Number 2 of 6. One cell's values scatter about the glass's.", "atoms_in_the_cell": {"As": 30, "Se": 45, "Te": 25}, "structure": {"method": "A learned potential's quench, last relaxed in r²SCAN+rVV10 by our DFT code.", "cubic_cell_side_angstrom": 14.516, "positions_angstrom": {"As": [[8.37, 13.36, 9.7], [1.99, 9.87, 3.0], [11.73, 3.69, 3.95], [6.72, 14.33, 12.49], [11.97, 10.4, 4.8], [5.29, 4.13, 7.67], [2.0, 6.07, 8.49], [10.6, 12.47, 1.65], [4.62, 7.9, 1.74], [10.53, 1.63, 1.51], [0.05, 12.43, 5.39], [5.17, 8.16, 10.74], [2.34, 2.93, 1.7], [9.8, 10.5, 8.11], [13.71, 6.21, 11.31], [4.47, 3.86, 4.32], [7.18, 10.7, 12.84], [9.78, 7.91, 5.06], [9.34, 7.47, 13.91], [7.8, 1.93, 3.71], [0.42, 3.57, 6.92], [0.4, 12.65, 11.33], [2.31, 9.55, 11.14], [7.49, 9.48, 7.92], [10.28, 1.28, 6.17], [9.81, 5.72, 2.37], [11.96, 13.91, 13.06], [4.47, 3.44, 0.45], [13.48, 5.64, 6.52], [1.28, 10.66, 8.03]], "Se": [[0.21, 9.65, 9.97], [10.47, 1.87, 8.53], [6.25, 12.58, 14.09], [8.46, 13.63, 1.82], [3.86, 9.62, 9.24], [11.8, 7.26, 10.27], [1.23, 0.33, 10.74], [8.92, 3.14, 5.48], [8.63, 14.2, 4.14], [8.28, 5.54, 0.46], [5.1, 9.49, 12.8], [12.13, 14.35, 1.58], [12.33, 4.71, 12.61], [3.3, 9.7, 0.96], [9.95, 1.9, 13.68], [4.7, 0.45, 2.11], [11.15, 7.19, 0.99], [8.63, 7.47, 7.14], [7.42, 4.68, 8.7], [0.94, 3.97, 9.24], [2.12, 5.18, 6.23], [14.51, 7.77, 12.99], [2.89, 6.55, 2.92], [1.16, 0.07, 4.79], [9.55, 10.32, 4.78], [5.68, 4.48, 2.32], [5.84, 5.36, 5.65], [0.88, 7.76, 2.55], [2.6, 11.85, 11.9], [11.15, 5.19, 6.86], [0.33, 11.39, 2.09], [7.49, 8.46, 10.09], [10.43, 12.12, 13.76], [9.33, 12.79, 7.58], [13.54, 5.3, 4.15], [14.18, 13.05, 13.58], [3.47, 11.59, 6.2], [4.29, 5.79, 9.11], [0.41, 9.1, 6.39], [14.3, 12.55, 7.76], [12.41, 3.18, 1.67], [12.19, 12.79, 4.96], [12.47, 1.75, 5.26], [8.21, 7.22, 3.37], [1.35, 1.1, 0.47]], "Te": [[6.27, 5.92, 12.64], [12.91, 9.76, 1.63], [10.31, 10.63, 10.68], [5.56, 1.55, 5.01], [3.78, 12.7, 3.94], [4.28, 0.83, 12.18], [11.12, 4.88, 9.39], [2.06, 0.92, 6.98], [7.25, 3.79, 11.15], [4.43, 13.72, 7.71], [7.41, 1.94, 13.99], [3.16, 13.79, 0.49], [11.68, 13.23, 10.49], [8.15, 9.55, 0.56], [4.67, 1.55, 9.54], [0.83, 4.7, 0.46], [12.45, 9.3, 7.18], [5.22, 8.89, 4.18], [3.49, 5.44, 13.57], [7.95, 1.39, 8.96], [6.15, 11.29, 3.34], [6.04, 12.18, 9.65], [14.12, 2.93, 12.84], [12.67, 9.54, 13.39], [13.45, 1.34, 10.24]]}}, "density": {"method": "The volume that VASP's r²SCAN+rVV10 gave after the learned potential's quench.", "known_error": "It was about 4% under the measured density in 32 chalcogenide glasses and films.", "g_per_cm3": 4.88}, "thermal_conductivity": {"method": "Calculated by the harmonic theory of Allen and Feldman, in r²SCAN+rVV10 without spin, by our plane-wave PAW DFT code. That relaxed the cell's atoms again at its volume, to 0.003 eV/Å, and found its force constants by perturbation theory, at 300 eV and Γ. They were interpolated to 4×4×4 wavevectors. The long-ranged forces of the Born charges are left out in this cell, where the filled and empty levels at that k-point, which may be a defect's, lie within 0.5 eV, and the levels there are smeared by 0.05 eV. A mode's diffusivity sums its couplings to the others by the heat flux, and we gave that sum's delta function a Gaussian's standard deviation of 0.33 meV, which is four spacings of the lower half of the modes. The modes have Bose–Einstein statistics, and the structure is frozen at every temperature. Anharmonicity, the long free paths of sound waves, any electrons' heat and a film's interfaces are left out.", "known_error": "It usually reads low, and it failed its check on changes. For about 35 chalcogenide glasses and films at room temperature, it gave a median of about 0.75 of the measured value, and 0.6 to 1.15 for eight in ten. Most bulk selenides read about 0.7, as did Ge₂Sb₂Te₅, the best-measured film, while one laboratory's films and two Te-rich glasses mostly read high. It followed the changes among bulk Ge–Ga–Se glasses, but among like tellurides it did worse than assuming none. Other temperatures are unchecked, and many such glasses soften or crystallise below 600 K.", "at_300_k_w_per_m_k": 0.146, "along_x_y_and_z_at_300_k_w_per_m_k": [0.149, 0.135, 0.155], "by_temperature_w_per_m_k": {"100 K": 0.135, "150 K": 0.142, "200 K": 0.144, "250 K": 0.145, "300 K": 0.146, "400 K": 0.147, "500 K": 0.147, "600 K": 0.147}}, "run_times": ["r²SCAN+rVV10 relaxation, perturbation theory and Allen–Feldman sums in our DFT code (100 atoms): 938 s on 16 vCPUs (AMD EPYC)."]}